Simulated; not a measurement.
{"material": "amorphous SiO₂/largely crystalline HfO₂ with an oxide layer of 50% Rb and 50% Tb", "family": "dipole layers between amorphous silica and largely crystalline hafnia", "design": {"dopant": "Rb", "codopant": "Tb", "share": 50}, "added_cations_1e14_per_cm2": {"Rb": 3.63, "Tb": 3.63}, "method": "Learned potentials made this structure. NEP89 quenched the two films, and PET-MAD relaxed them, and then, with every mass set to 25 u, melted the middle of the stack at 5000 K, held it at 3200 K for 4.5 ps, cooled it to 1400 K in 9 ps and then to 100 K, and relaxed it. r²SCAN in our DFT code at 500 eV (PAW, Γ point, dipole correction) then relaxed it for up to 12 steps, towards 0.12 eV/Å. Atoms tagged 0 stayed where the potentials put them, and those tagged 2 moved as one body. The undoped stacks' and crystalline oxides' values were calculated beforehand in our DFT code, with the same PAW files. A threshold shift is the vacuum step of a blank, which is the same stack with a layer of HfO₂, less this stack's. The learned potential is poor for open 4f shells, so it melted Y in place of Tb, and only the DFT relaxation tells the two apart. There Tb is trivalent, with its 4f electrons held in the core, so their levels are left out of the gap.", "check_against_measurements": "This method missed its check: for six elements, differences between mean shifts were 0.32 V off, where 0.25 was allowed and predicting no change gives 0.44. That supports a large change's direction, and not its size. The other quantities are unchecked. No measured shift was compared for Rb. No measured shift was compared for Tb.", "limits": "There is no silicon channel, gate metal or fixed charge, and the layer was put at the interface by hand. The potentials have no explicit long-range electrostatics. PET-MAD's energies favour large dipoles more than r²SCAN's do, so it probably exaggerates differences between layers. The slab's free faces can set its gap. The melt's height is fixed by an assumed volume for each oxide, which the added thickness mostly repeats.", "note": "This is one small glass. Its step scatters from glass to glass by 0.6 to 1.2 V, depending on the layer, so only the mean of many is a prediction. A state's shares are as our DFT code divides it among the atoms, and another division would give other shares.", "caution": "Some of these results are doubtful; see the notes after them.", "zero_of_the_shifts": "The blank only adds HfO₂ to HfO₂, which should shift nothing, yet its vacuum step lies 0.26 ± 0.05 V from that of the stack with no layer, for an unknown cause. So the zero of these shifts is unsure by about that much, and those from the blank were mostly more negative than the measured ones.", "threshold_shift_of_all_cells_V": {"mean": -1.155, "standard_error": 0.095, "cells": 125, "mean_from_the_stack_with_no_layer": -0.887}, "r2SCAN": {"vacuum_step_hafnia_less_silica_eV": -1.729, "slab_gap_eV": 3.529, "highest_filled_state_shares": {"O": 0.95, "Si": 0.04, "Hf": 0.0, "Tb": 0.0, "Rb": 0.0}, "lowest_empty_state_shares": {"O": 0.4, "Si": 0.0, "Hf": 0.6, "Tb": 0.0, "Rb": 0.0}, "threshold_shift_V": 0.764, "largest_force_left_eV_per_angstrom": 0.066, "dopants": {"Rb": {"effective_coordination_number": 6.44, "oxygen_bond_angstrom": 3.009, "share_of_its_oxygens_on_Si": 0.75, "share_of_its_oxygens_on_Hf": 0.38}, "Tb": {"effective_coordination_number": 4.69, "oxygen_bond_angstrom": 2.248, "share_of_its_oxygens_on_Si": 0.47, "share_of_its_oxygens_on_Hf": 0.47}}, "Si_O_Si_bridges": 43, "oxygens_on_one_Si": 11, "O_O_bonds": 0}, "HSE06_on_that_structure": {"vacuum_step_hafnia_less_silica_eV": -1.899, "slab_gap_eV": 4.585}, "structure_from_the_learned_potentials": {"cell_angstrom": [10.5, 10.5, 29.0], "elements": "O Si Si Si O O O Si O O O O O O O Si O O Si Si O O Si O O Si O O Si O Si O Si O Si O O O Si O O O O O Si Si O O O Si O O O O Si O O Si O O O O O Si O Si O Si Si Si O O O O Hf O O O Hf Hf O Hf O Hf Hf O O Hf O O O O Hf O O O O Hf Hf O O O Hf O O Hf O O O O Hf O Hf Hf O O Hf Hf Hf O O O O O O O O O Hf O O Hf Hf Hf Hf O O O O Hf O O O O Tb Tb Tb Tb O O O O O Rb Rb O O Rb O Rb", "tags": "0001010110010101001110110111000101111000000100001001010101111010110001011212121111122222121211121222222211212221121212112122121111212212112221111111111111111111", "positions_angstrom": [[7.743, 0.365, 5.417], [9.655, 6.299, 8.036], [7.18, 1.645, 6.292], [8.754, 8.694, 9.92], [1.966, 5.513, 5.619], [2.604, 3.841, 9.5], [10.245, 7.582, 7.251], [2.214, 9.1, 10.204], [1.406, 10.431, 10.733], [6.762, 8.245, 5.223], [7.498, 1.3, 7.87], [9.883, 9.722, 9.343], [8.402, 5.485, 7.385], [6.001, 9.095, 12.25], [0.429, 5.288, 7.958], [10.087, 2.741, 11.644], [3.124, 0.401, 6.644], [3.268, 7.054, 7.382], [1.89, 2.286, 16.023], [2.459, 3.931, 11.128], [6.555, 5.34, 11.331], [9.973, 4.476, 5.666], [5.007, 5.667, 11.061], [4.584, 6.851, 12.126], [5.882, 6.712, 7.21], [1.095, 6.67, 11.838], [8.008, 10.219, 13.512], [7.366, 9.688, 9.815], [1.796, 0.036, 7.514], [5.55, 1.588, 6.093], [4.544, 6.226, 7.968], [1.401, 7.738, 10.603], [3.195, 3.532, 8.06], [8.993, 7.167, 9.312], [1.886, 1.72, 13.189], [2.688, 2.425, 11.973], [0.305, 2.092, 15.904], [1.057, 1.199, 8.408], [6.973, 10.341, 8.419], [4.412, 6.795, 5.083], [4.245, 4.676, 7.586], [9.366, 8.758, 5.231], [4.045, 2.17, 8.169], [4.192, 4.288, 11.319], [7.913, 9.271, 5.812], [8.308, 4.665, 5.988], [7.144, 5.593, 5.184], [2.264, 9.379, 8.559], [2.477, 2.52, 14.496], [2.872, 6.86, 5.804], [5.365, 10.351, 8.061], [4.722, 6.332, 9.567], [7.734, 9.245, 7.46], [3.648, 9.082, 10.982], [6.051, 6.814, 5.598], [0.742, 3.66, 11.08], [7.751, 3.126, 5.962], [7.574, 8.894, 12.726], [9.791, 1.572, 10.51], [2.357, 3.724, 16.696], [1.422, 7.418, 13.262], [1.903, 3.441, 7.048], [8.632, 8.524, 11.517], [0.908, 4.65, 6.525], [2.156, 5.45, 11.792], [4.486, 8.464, 12.263], [0.64, 10.018, 6.542], [0.274, 8.526, 6.051], [4.538, 0.976, 7.211], [0.265, 0.551, 9.737], [1.712, 7.989, 5.413], [8.726, 3.391, 12.158], [10.375, 9.058, 15.112], [2.176, 5.869, 22.095], [10.158, 2.454, 19.809], [10.15, 2.374, 21.889], [10.098, 6.145, 12.01], [2.177, 9.37, 22.098], [5.26, 2.414, 19.74], [4.954, 5.672, 19.72], [1.247, 2.377, 18.617], [9.864, 5.967, 19.623], [0.727, 9.408, 18.176], [3.643, 9.368, 23.496], [6.307, 0.625, 22.394], [7.422, 2.376, 22.096], [4.895, 5.874, 21.912], [6.307, 7.623, 22.394], [8.947, 0.905, 19.435], [4.938, 0.622, 23.868], [1.843, 0.178, 13.671], [7.753, 4.125, 23.912], [9.883, 9.312, 19.723], [6.188, 4.138, 20.345], [0.836, 4.285, 20.264], [7.42, 9.375, 22.099], [3.797, 0.939, 19.532], [3.643, 2.368, 23.496], [8.9, 2.373, 23.476], [10.192, 7.624, 23.843], [7.752, 0.626, 23.911], [10.148, 5.872, 21.889], [3.642, 5.868, 23.494], [4.894, 9.374, 21.913], [0.744, 7.618, 20.097], [2.081, 0.435, 18.586], [2.495, 7.618, 23.912], [8.044, 0.93, 16.277], [2.495, 4.118, 23.912], [4.938, 7.62, 23.869], [1.063, 0.618, 22.377], [6.162, 5.757, 18.156], [1.896, 7.658, 18.129], [1.063, 4.118, 22.374], [3.162, 9.068, 18.91], [2.494, 0.618, 23.917], [7.49, 0.561, 18.061], [8.9, 5.872, 23.476], [2.088, 4.34, 18.556], [0.777, 5.885, 18.093], [10.193, 4.12, 23.845], [9.066, 4.001, 19.069], [10.19, 0.623, 23.844], [4.938, 4.122, 23.87], [5.744, 7.648, 20.067], [4.896, 2.375, 21.913], [6.223, 0.632, 20.295], [8.661, 7.579, 20.051], [4.854, 9.609, 19.798], [3.247, 6.209, 18.758], [2.178, 2.367, 22.098], [7.188, 7.699, 18.365], [1.062, 7.619, 22.374], [8.899, 9.373, 23.476], [1.835, 8.828, 14.5], [7.422, 5.874, 22.097], [2.342, 7.861, 16.219], [8.549, 9.247, 18.18], [7.753, 7.623, 23.911], [6.307, 4.124, 22.395], [10.148, 9.373, 21.889], [2.604, 0.981, 16.721], [0.823, 0.5, 20.281], [6.446, 2.389, 18.128], [7.785, 4.468, 17.271], [9.601, 0.592, 14.769], [8.723, 7.438, 15.562], [8.215, 5.482, 12.657], [8.742, 6.378, 17.823], [3.835, 3.85, 19.427], [0.242, 1.98, 13.001], [7.67, 7.531, 13.627], [3.824, 8.762, 13.712], [6.199, 2.297, 11.205], [4.768, 6.42, 15.17], [8.34, 5.237, 15.234], [6.884, 7.844, 16.43], [5.45, 10.418, 15.238], [5.99, 9.616, 18.182], [0.779, 4.838, 14.546]]}, "structure_after_r2SCAN": {"cell_angstrom": [10.5, 10.5, 29.0], "elements": "O Si Si Si O O O Si O O O O O O O Si O O Si Si O O Si O O Si O O Si O Si O Si O Si O O O Si O O O O O Si Si O O O Si O O O O Si O O Si O O O O O Si O Si O Si Si Si O O O O Hf O O O Hf Hf O Hf O Hf Hf O O Hf O O O O Hf O O O O Hf Hf O O O Hf O O Hf O O O O Hf O Hf Hf O O Hf Hf Hf O O O O O O O O O Hf O O Hf Hf Hf Hf O O O O Hf O O O O Tb Tb Tb Tb O O O O O Rb Rb O O Rb O Rb", "tags": "0001010110010101001110110111000101111000000100001001010101111010110001011212121111122222121211121222222211212221121212112122121111212212112221111111111111111111", "positions_angstrom": [[7.743, 0.365, 5.417], [9.655, 6.299, 8.036], [7.18, 1.645, 6.292], [8.814, 8.735, 9.898], [1.966, 5.513, 5.619], [2.653, 3.948, 9.482], [10.245, 7.582, 7.251], [2.316, 9.164, 10.194], [1.486, 10.47, 10.75], [6.762, 8.245, 5.223], [7.498, 1.3, 7.87], [9.932, 9.774, 9.34], [8.402, 5.485, 7.385], [6.186, 9.36, 12.16], [0.429, 5.288, 7.958], [10.216, 2.853, 11.646], [3.124, 0.401, 6.644], [3.268, 7.054, 7.382], [2.324, 2.794, 15.908], [2.565, 4.08, 11.103], [6.68, 5.43, 11.239], [9.973, 4.476, 5.666], [5.133, 5.802, 11.026], [4.806, 7.042, 12.06], [5.882, 6.712, 7.21], [1.234, 6.809, 11.898], [8.327, 10.097, 13.688], [7.412, 9.697, 9.799], [1.796, 0.036, 7.514], [5.55, 1.588, 6.093], [4.544, 6.226, 7.968], [1.528, 7.807, 10.621], [3.195, 3.532, 8.06], [9.026, 7.187, 9.323], [2.109, 1.987, 13.158], [2.811, 2.546, 11.833], [0.771, 2.376, 15.899], [1.057, 1.199, 8.408], [6.973, 10.341, 8.419], [4.412, 6.795, 5.083], [4.245, 4.676, 7.586], [9.366, 8.758, 5.231], [4.045, 2.17, 8.169], [4.291, 4.446, 11.286], [7.913, 9.271, 5.812], [8.308, 4.665, 5.988], [7.144, 5.593, 5.184], [2.264, 9.379, 8.559], [2.754, 2.934, 14.325], [2.872, 6.86, 5.804], [5.365, 10.351, 8.061], [4.765, 6.421, 9.543], [7.734, 9.245, 7.46], [3.8, 9.202, 10.872], [6.051, 6.814, 5.598], [0.82, 3.82, 11.069], [7.751, 3.126, 5.962], [7.702, 8.992, 12.695], [9.917, 1.636, 10.568], [2.701, 4.318, 16.464], [1.618, 7.603, 13.28], [1.903, 3.441, 7.048], [8.772, 8.643, 11.503], [0.908, 4.65, 6.525], [2.258, 5.561, 11.842], [4.694, 8.659, 12.144], [0.64, 10.018, 6.542], [0.274, 8.526, 6.051], [4.538, 0.976, 7.211], [0.327, 0.577, 9.766], [1.712, 7.989, 5.413], [8.836, 3.453, 12.17], [10.739, 9.356, 15.128], [2.662, 6.594, 21.905], [10.648, 3.146, 19.629], [10.636, 3.099, 21.699], [10.226, 6.327, 12.131], [2.663, 10.095, 21.908], [5.7, 3.123, 19.57], [5.394, 6.384, 19.54], [1.747, 3.062, 18.465], [10.326, 6.648, 19.409], [1.201, 10.112, 18.005], [4.129, 10.094, 23.306], [6.793, 1.351, 22.204], [7.909, 3.102, 21.906], [5.381, 6.6, 21.721], [6.793, 8.348, 22.204], [9.437, 1.619, 19.221], [5.424, 1.348, 23.678], [2.143, 0.486, 13.719], [8.239, 4.851, 23.722], [10.35, 10.028, 19.528], [6.642, 4.854, 20.157], [1.339, 4.995, 20.068], [7.906, 10.1, 21.909], [4.263, 1.62, 19.439], [4.129, 3.093, 23.306], [9.386, 3.099, 23.286], [10.678, 8.349, 23.653], [8.238, 1.352, 23.721], [10.634, 6.598, 21.698], [4.128, 6.594, 23.303], [5.381, 10.099, 21.722], [1.218, 8.32, 19.925], [2.576, 1.112, 18.448], [2.981, 8.343, 23.722], [8.359, 1.565, 16.097], [2.981, 4.844, 23.721], [5.424, 8.345, 23.679], [1.549, 1.344, 22.186], [6.551, 6.468, 17.965], [2.357, 8.341, 18.014], [1.549, 4.844, 22.184], [3.633, 9.753, 18.769], [2.98, 1.343, 23.726], [7.908, 1.24, 17.915], [9.386, 6.598, 23.286], [2.542, 5.018, 18.325], [1.227, 6.571, 17.893], [10.679, 4.846, 23.654], [9.541, 4.688, 18.931], [10.676, 1.348, 23.654], [5.424, 4.847, 23.68], [6.238, 8.351, 19.897], [5.382, 3.101, 21.723], [6.718, 1.34, 20.097], [9.153, 8.268, 19.847], [5.332, 10.304, 19.619], [3.672, 6.889, 18.634], [2.664, 3.092, 21.908], [7.662, 8.377, 18.162], [1.548, 8.345, 22.184], [9.385, 10.098, 23.286], [2.137, 9.1, 14.403], [7.908, 6.599, 21.907], [2.868, 8.429, 16.126], [8.988, 9.962, 18.025], [8.239, 8.348, 23.72], [6.793, 4.85, 22.204], [10.634, 10.098, 21.699], [3.234, 1.657, 16.646], [1.294, 1.212, 20.114], [6.899, 3.097, 17.975], [8.102, 5.034, 17.198], [9.939, 0.881, 14.775], [9.0, 7.863, 15.242], [8.316, 5.564, 12.655], [9.15, 7.006, 17.621], [4.318, 4.538, 19.143], [0.441, 2.171, 13.015], [7.613, 7.582, 13.502], [4.053, 9.014, 13.575], [6.413, 2.604, 10.756], [5.164, 6.836, 15.133], [8.574, 5.586, 15.122], [7.302, 8.504, 16.253], [5.745, 10.776, 15.108], [6.426, 10.304, 17.989], [0.858, 5.086, 14.516]]}, "notes_on_the_results": {"known_limit": "Where our DFT code holds a lanthanide's 4f shell in the core, it uses pslibrary's PAW files with an added f projector. That projector was set by agreement with VASP, so a repeat in VASP isn't wholly independent. "}, "run_times": ["melt and quench of 2 cells with the learned potential PET-MAD, 64 runs (160 atoms): 2,003 to 4,885 s each on 4 vCPUs (AMD EPYC, Intel Xeon).", "r²SCAN relaxation in our DFT code, 125 runs (160 atoms): 117 to 984 s each on 16 vCPUs (AMD EPYC, Intel Xeon).", "HSE06 single point in our DFT code, 4 runs (160 atoms): 508 to 634 s each on 16 vCPUs (AMD EPYC)."]}